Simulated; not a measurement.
{"formula": "Li2TiV2O6", "space_group": "P-1", "property": "band gap", "method": {"name": "HSE06, without phonons or spin–orbit coupling", "program": "dft", "known_error": "In our tests on seven magnetic oxides of Ti or V, HSE06's gap was 0.9 to 2.2 eV wider than the measured one."}, "notes": ["Whether the gap is direct is judged in the zone of the magnetic cell, which is twice as large as the crystal's primitive cell and folds its bands.", "Excitations within a partly filled d shell can absorb light far below this gap.", "The remaining notes are on the crystal's structure and ground state.", "The crystal's structure is within 0.1 Å of space group C2/m.", "r²SCAN+U can choose the wrong magnetic order, or give one to a crystal that really has none.", "With a U, an order of the d orbitals can distort a crystal far more than it really does."], "caution": "The crystal's structure or ground state is in some doubt; see the notes after the results.", "structure": {"cell": {"a": 2.955, "b": 5.967, "c": 6.512, "alpha": 102.8, "beta": 103.03, "gamma": 90.49}, "sites": [["Li", "2i", 0.3358, 0.1748, 0.6664], ["Ti", "1a", 0, 0, 0], ["V", "2i", 0.3315, 0.6494, 0.6762], ["O", "2i", 0.1642, 0.1024, 0.3161], ["O", "2i", 0.1766, 0.5852, 0.3566], ["O", "2i", 0.4976, 0.7833, 0.999]], "relaxed_in": "r²SCAN+U (U = 1.4 eV on Ti and 1 eV on V)", "starting_structure": "a calculated one from the Materials Project"}, "values": {"band_gap_eV": 2.51, "gap_type": "indirect", "least_direct_gap_eV": 2.64, "sizes_of_the_largest_moments_within_atomic_spheres_μB": {"V": 1.49}}, "ground_state": {"method": "r²SCAN+U", "program": "dft", "energy_above_hull_meV_per_atom": 43, "band_gap_eV": 1.28, "magnetic_order": "antiferromagnetic"}, "notes_on_the_results": {"notes": ["The remaining notes are on the crystal's structure and ground state.", "The crystal's relaxation began in space group C2/m with 11 atoms in the primitive cell, and didn't keep that symmetry.", "Learned potentials relaxed some other structures of this formula and put them higher, and DFT didn't calculate them, so one may still be lower."]}, "run_times": {"this_property": ["HSE06 single point with band energies (22 atoms, 36 k-points, bands at 7 k-points, spin-polarised): 75 s on 16 vCPUs (AMD EPYC)."]}}